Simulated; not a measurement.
{"formula": "Ba3Sr4In", "space_group": "P4/mmm", "property": "magnetic moments under pressure", "method": {"name": "r²SCAN, from cells of slightly less and more volume with the shape and atoms relaxed, at 0 K", "program": "dft", "known_error": "In our tests of r²SCAN on three strongly magnetic metals, the net moment's fall with pressure was within 12% of the measured one in two of them, but three times too small in YFe₂, and in 29 crystals whose d ln m/d ln V was 1 or more, another meta-GGA found no magnetic order in half, and typically differed by a factor of two in the rest."}, "caution": "The crystal's structure or ground state is in some doubt; see the notes after the results.", "structure": {"cell": {"a": 4.133, "c": 25.31}, "sites": [["Ba", "1a", 0, 0, 0], ["Ba", "2g", 0, 0, 0.2786], ["Sr", "2h", 0.5, 0.5, 0.1395], ["Sr", "2h", 0.5, 0.5, 0.4216], ["In", "1b", 0, 0, 0.5]], "relaxed_in": "r²SCAN", "starting_structure": "a calculated one from the Alexandria database"}, "values": {"log_moment_slope_with_log_volume": -0.19, "hydrostatic_bulk_modulus_GPa": 12.6}, "ground_state": {"method": "r²SCAN", "program": "dft", "energy_above_hull_meV_per_atom": 29, "magnetic_order": "antiferromagnetic"}, "notes_on_the_results": {"notes": ["With 2% less and more volume (steps of 0.02 in ln V), and the shape and atoms relaxed, in the same magnetic order, the pressure changes by +0.26 and −0.24 GPa, which is a bulk modulus of 12.6 GPa. Each 1% of volume changes a by 0.37% and c by 0.25%.", "The integral of the spin density's size, which is 0.47 μB per atom, changes by +0.37% when squeezed and by −0.39% when stretched, so d ln m/d ln V is −0.19.", "The remaining notes are on the crystal's structure and ground state.", "Only some starts reach its moments, and DFT often gives such a metal moments that the real one lacks, so this one's may not be real."]}, "run_times": {"this_property": ["r²SCAN relaxation in a fixed cell, 5 runs (16 atoms, 144 k-points, spin-polarised): from 60 s (2 steps) to 1.8 min (3 steps) on 16 vCPUs (Intel Xeon), summing to 6.5 min."]}}